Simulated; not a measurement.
{"formula": "Y3Mn3S8", "space_group": "R-3m", "property": "orbital make-up of the electronic states", "method": {"name": "r²SCAN, with Löwdin's projections of the states", "program": "our DFT code", "known_error": "In our tests on 61 crystals, our DFT code and VASP agreed within 0.05 eV on a centre and 1 point on a share nine times in ten, but another choice of orbitals often changes a share by 10 to 60% of itself, and typically moves a centre by 0.1 eV, or by 0.3 for an early metal's d and 0.7 for a metal's p."}, "notes": ["Our DFT code projects the states on free atoms' orbitals, made orthogonal by Löwdin's method, and our own script averages over energy, so counts and shares are approximate.", "A shell's centre is the mean energy of the middle 80% of its filled states, over all its element's atoms, and its marks are the means around their 10% and 90% points. Its count includes its share of the bonds, so a formally empty shell has one too.", "Energies are from the Fermi level, and states are counted down to −12 eV, or −17 for Y 4d and S 3p. A shell may have gaps between its marks, so its centre is a mean and needn't be a level. Weight in a distant band can pull a mark far out, and the centre too.", "Densities of states are of both spins, and are converged to about 5%, except beside narrow peaks and in dips. Those at the Fermi level are averaged over about 0.1 eV, so beside a steep edge they take in its tail.", "The rest of the states lies in shells that aren't named, such as most elements' outer s, or in no orbital, as between the atoms. Most metals' empty p shells aren't projected on, so their neighbours' counts and shares take in part of that weight.", "The d shell of Y is wide enough to take in part of the neighbours' states, so its weight in the filled states and at the Fermi level can be too high.", "The remaining notes are on the crystal's structure and ground state.", "Without a U, r²SCAN can turn an insulating sulfide or selenide with moments into a metal, as r²SCAN did GaV₄S₈ in our tests, though most such metals had no gap in HSE06 either.", "r²SCAN can give a metal moments that are too large, or that the real one lacks, and can choose the wrong order."], "caution": "The crystal's structure or ground state is in some doubt; see the notes after the results.", "structure": {"cell": {"a": 7.751, "c": 18.609}, "sites": [["Y", "9d", 0.5, 0, 0.5], ["Mn", "3a", 0, 0, 0], ["Mn", "6c", 0, 0, 0.3764], ["S", "6c", 0, 0, 0.2473], ["S", "18h", 0.1574, 0.8426, 0.0783]], "relaxed_in": "r²SCAN", "starting_structure": "a calculated one from the Alexandria database"}, "values": {"filled_shells": {"Y 4d": {"electrons_per_atom": 1.8, "centre_eV": null, "lower_mark_eV": null, "upper_mark_eV": -1.5}, "Mn 3d": {"electrons_per_atom": 5.2, "centre_eV": -3.1, "lower_mark_eV": -4.3, "upper_mark_eV": -1.3}, "S 3p": {"electrons_per_atom": 4.9, "centre_eV": -2.61, "lower_mark_eV": -4.3, "upper_mark_eV": -1.1}}, "states_at_the_fermi_level_per_eV_per_atom": 0.19, "mean_states_per_eV_per_atom_in_ranges_from_the_fermi_level": {"−1.5 to 0 eV": 0.52, "−0.3 to 0 eV": 0.18, "0 to 0.3 eV": 0.21, "0 to 1.5 eV": 0.049}, "shares_at_the_fermi_level_percent": {"S 3p": 63, "Mn 3d": 28, "Y 4d": 5, "the rest": 4}, "states_at_the_fermi_level_per_eV_per_atom_of_its_element": {"Y 4d": 0.042, "Mn 3d": 0.25, "S 3p": 0.21}}, "ground_state": {"method": "r²SCAN", "program": "our DFT code", "energy_above_hull_meV_per_atom": 67, "magnetic_order": "ferromagnetic", "kind_of_order_is_decided_in_this_method": false}, "notes_on_the_results": {"notes": ["Part of Y 4d lies far down, among the s bands, which pull its lower mark down to −12.3 eV, and can pull its centre too, which comes out at −3.96 eV, so neither is given as a value.", "Within 1.5 eV of the Fermi level the density of states, per eV and atom and averaged over about 0.1 eV, is highest (1.26) at −1.20 eV. Unaveraged, it is under 0.002, as in a gap or a very light band, from about +0.42 to +1.42 eV.", "The remaining notes are on the crystal's structure and ground state.", "The magnetic order is undecided, since the lowest states are too close to rank with confidence."]}, "run_times": {"this_property": ["Our DFT code, r²SCAN single point with density of states (14 atoms, 6×6×6 k-mesh, 11×11×11 k-mesh for the density of states, spin-polarised): 99 s on 16 vCPUs (Intel Xeon)."]}}